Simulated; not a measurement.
{"formula": "CrRhAl2", "space_group": "Fm-3m", "property": "relaxed structure and formation energy", "method": {"name": "r²SCAN", "program": "dft", "known_error": "On magnetic metals in our tests, it missed measured formation enthalpies by 0.08 eV per atom and volumes by 2% on average. Its competing phases and elements may have used any of our builds. Put on one zero, their energies agreed within 0.13 meV per atom in nine of ten, but about one magnetic run in fifty ended in another state."}, "notes": ["A learned potential took the relaxation's first steps, and DFT finished it. No distortion of lower symmetry was looked for, except any that an order of spins or orbitals brings, so the crystal may be unstable against one.", "The hull is built from a list of measured and predicted phases of these elements, in the same method. Most of those were relaxed by a learned potential and then loosely by DFT, which in a few left the potential's cell as it was.", "In our tests the cohesive energies of 22 transition metals missed by 0.4 eV per atom on average, and a compound carries its elements' errors in proportion.", "The states at the Fermi level are averaged over about 0.1 eV.", "The formation energy is relative to antiferromagnetic bcc Cr, fcc Rh and fcc Al.", "Our list of phases has no other structure of this formula, so none was compared.", "r²SCAN puts the magnetic metals Cr, Fe and Co too low in energy beside many of their compounds, so one that has been made can seem unstable, most of all where that element is among its competing phases. In our tests, the formation energies of CoSb, Co₂P, Zr₂Co, HfCo₂, FeGe, FeSi and Cr₃Si lay about 0.1 to 0.2 eV per atom above measured ones, but those of Pt's alloys with Cr or Fe (CrPt₃, FePt, FePt₃ and Fe₃Pt) lay about as far below.", "r²SCAN can give a metal moments that are too large, or that the real one lacks, and can choose the wrong order."], "structure": {"cell": {"a": 6.03}, "sites": [["Cr", "4a", 0, 0, 0], ["Rh", "4b", 0.5, 0.5, 0.5], ["Al", "8c", 0.25, 0.25, 0.25]], "relaxed_in": "r²SCAN", "before_relaxation": {"source": "a calculated one from the Alexandria database", "space_group": "Fm-3m", "cell": {"a": 6.052}, "sites": [["Cr", "4a", 0, 0, 0], ["Rh", "4b", 0.5, 0.5, 0.5], ["Al", "8c", 0.25, 0.25, 0.25]]}}, "values": {"formation_energy_eV_per_atom": -0.673, "energy_above_hull_meV_per_atom": 26, "cohesive_energy_eV_per_atom": 4.7, "band_gap_eV": 0.0, "states_at_fermi_level_per_eV_per_atom": 0.32, "unenhanced_sommerfeld_coefficient_mJ_per_K2_per_mol_of_atoms": 0.75, "density_g_per_cm3": 6.33, "volume_Å3_per_atom": 13.71, "magnetic_order": "ferromagnetic", "kind_of_order_is_decided_in_this_method": true, "net_moment_μB_per_formula_unit": 3.25, "dimensions_of_bonding": 3, "is_polar": false, "nearest_neighbours_Å": {"Cr–Al": 2.61, "Rh–Al": 2.61}, "neighbours": {"Cr": "8 Al at 2.61 Å and 6 Rh at 3.02 Å", "Rh": "8 Al at 2.61 Å and 6 Cr at 3.02 Å", "Al": "4 Rh at 2.61 Å, 4 Cr at 2.61 Å and 6 Al at 3.02 Å"}, "lowest_mixture_of_other_formulas": [{"formula": "CrAl", "space_group": "Pm-3m", "share_of_atoms": 0.5, "formation_energy_eV_per_atom": -0.232, "structure_is_by_analogy": true}, {"formula": "RhAl", "space_group": "Pm-3m", "share_of_atoms": 0.5, "formation_energy_eV_per_atom": -1.167, "structure_is_from": "the Materials Project"}], "energy_above_that_mixture_meV_per_atom": 26}, "run_times": {"relaxation_and_ground_state": ["The learned potential PET-OMat, first guess at the structure, which DFT may not use (4 atoms): 12 s on 4 vCPUs (AMD EPYC).", "r²SCAN single point, 6 runs (spin-polarised): from 6 s (4 atoms, 6×6×6 k-mesh) to 31 s (8 atoms, 864 k-points) on 4 vCPUs (Intel Xeon), summing to 88 s.", "r²SCAN single point, 3 runs (16 atoms, spin-polarised): from 4 s (256 k-points, light settings) to 15 s (432 k-points) on 16 vCPUs, summing to 29 s.", "r²SCAN relaxation (4 atoms, 9×9×9 k-mesh, spin-polarised, 5 steps): 12 s on 4 vCPUs (Intel Xeon).", "r²SCAN relaxation, 3 runs (spin-polarised): from 7 s (16 atoms, 196 k-points, 4 steps) to 9 s (4 atoms, 16×16×16 k-mesh, 4 steps) on 16 vCPUs, summing to 24 s.", "r²SCAN single point with band energies (4 atoms, 16×16×16 k-mesh, bands at 145 k-points, spin-polarised): 19 s on 4 vCPUs (Intel Xeon).", "Together these used 23 vCPU-minutes."]}}